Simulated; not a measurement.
{"formula": "PdPtTe3", "space_group": "R-3", "property": "orbital make-up of the electronic states", "method": {"name": "r²SCAN+rVV10, with Löwdin's projections of the states", "program": "our DFT code", "known_error": "In our tests on 61 crystals, our DFT code and VASP agreed within 0.05 eV on a centre and 1 point on a share nine times in ten, but another choice of orbitals often changes a share by 10 to 60% of itself, and typically moves a centre by 0.1 eV, or by 0.3 for an early metal's d and 0.7 for a metal's p."}, "notes": ["Our DFT code projects the states on free atoms' orbitals, made orthogonal by Löwdin's method, and our own script averages over energy, so counts and shares are approximate.", "A shell's centre is the mean energy of the middle 80% of its filled states, over all its element's atoms, and its marks are the means around their 10% and 90% points. Its count includes its share of the bonds, so a formally empty shell has one too.", "Energies are from the Fermi level, and states are counted down to −12 eV, or −17 for Te 5s and Te 5p. A shell may have gaps between its marks, so its centre is a mean and needn't be a level. Weight in a distant band can pull a mark far out, and the centre too.", "Densities of states are of both spins, and are converged to about 5%, except beside narrow peaks and in dips. Those at the Fermi level are averaged over about 0.1 eV, so beside a steep edge they take in its tail.", "The rest of the states lies in shells that aren't named, such as most elements' outer s, or in no orbital, as between the atoms. Most metals' empty p shells aren't projected on, so their neighbours' counts and shares take in part of that weight.", "These states are calculated without spin–orbit coupling, which would split Pt 5d and Te 5p."], "values": {"filled_shells": {"Pd 4d": {"electrons_per_atom": 9.2, "centre_eV": -3.49, "lower_mark_eV": -5.3, "upper_mark_eV": -1.8}, "Pt 5d": {"electrons_per_atom": 8.9, "centre_eV": -4.05, "lower_mark_eV": -5.8, "upper_mark_eV": -2.0}, "Te 5s": {"electrons_per_atom": 1.9, "centre_eV": -11.83, "lower_mark_eV": -13.0, "upper_mark_eV": -6.3}, "Te 5p": {"electrons_per_atom": 4.1, "centre_eV": -3.67, "lower_mark_eV": -6.3, "upper_mark_eV": -0.8}}, "states_at_the_fermi_level_per_eV_per_atom": 0.43, "mean_states_per_eV_per_atom_in_ranges_from_the_fermi_level": {"−1.5 to 0 eV": 0.51, "−0.3 to 0 eV": 0.51, "0 to 0.3 eV": 0.45, "0 to 1.5 eV": 0.5}, "shares_at_the_fermi_level_percent": {"Te 5p": 60, "Pd 4d": 19, "Pt 5d": 11, "Te 5s": 6, "the rest": 4}, "states_at_the_fermi_level_per_eV_per_atom_of_its_element": {"Pd 4d": 0.4, "Pt 5d": 0.24, "Te 5s": 0.039, "Te 5p": 0.43}}, "structure": {"cell": {"a": 6.915, "c": 17.88}, "sites": [["Pd", "6c", 0, 0, 0.1481], ["Pt", "6c", 0, 0, 0.3471], ["Te", "18f", 0.0056, 0.3056, 0.2499]], "relaxed_in": "r²SCAN+rVV10", "starting_structure": "a calculated one from the Alexandria database"}, "ground_state": {"method": "r²SCAN+rVV10", "program": "our DFT code", "energy_above_hull_meV_per_atom": 98, "magnetic_order": "none"}, "notes_on_the_results": {"notes": ["Within 1.5 eV of the Fermi level the density of states, per eV and atom and averaged over about 0.1 eV, is highest (0.83) at the upper end of that range. Within 1.5 eV of the Fermi level it is lowest (0.39) at +0.95 eV."]}, "run_times": {"this_property": ["Our DFT code, r²SCAN+rVV10 single point with density of states (10 atoms, 6×6×6 k-mesh, 12×12×12 k-mesh for the density of states): 42 s on 16 vCPUs (Intel Xeon)."]}}